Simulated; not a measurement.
{"formula": "Sn3Bi2Sb6", "space_group": "R-3m", "property": "relaxed structure and formation energy", "method": {"name": "r²SCAN+rVV10", "program": "dft", "known_error": "On layered crystals in our tests, it missed measured formation enthalpies by 0.08 eV per atom and volumes by 1.9% on average. Its competing phases and elements may have used any of our builds. Put on one zero, their energies agreed within 0.13 meV per atom in nine of ten, but about one magnetic run in fifty ended in another state."}, "notes": ["A learned potential took the relaxation's first steps, and DFT finished it. No distortion of lower symmetry was looked for, except any that an order of spins or orbitals brings, so the crystal may be unstable against one.", "The hull is built from a list of measured and predicted phases of these elements, in the same method. Most of those were relaxed by a learned potential and then loosely by DFT, which in a few left the potential's cell as it was.", "Without spin–orbit coupling, which lowers free atoms of Tl, Pb, Bi and Po, the cohesive energy is too high.", "The states at the Fermi level are averaged over about 0.1 eV.", "A label such as Sn1 counts that element's sites, in the structure's order.", "Our list of phases has no other structure of this formula, so none was compared."], "values": {"formation_energy_eV_per_atom": 0.009, "energy_above_hull_meV_per_atom": null, "cohesive_energy_eV_per_atom": 2.92, "band_gap_eV": 0.0, "states_at_fermi_level_per_eV_per_atom": 0.2, "unenhanced_sommerfeld_coefficient_mJ_per_K2_per_mol_of_atoms": 0.46, "density_g_per_cm3": 7.4, "volume_Å3_per_atom": 30.7, "magnetic_order": "none", "formation_energy_with_spin_orbit_eV_per_atom": 0.011, "band_gap_with_spin_orbit_eV": 0.0, "states_at_fermi_level_with_spin_orbit_per_eV_per_atom": 0.22, "dimensions_of_bonding": 2, "is_polar": false, "nearest_neighbours_Å": {"Sb–Sb": 2.95, "Sn–Sb": 2.97, "Bi–Bi": 3.05}, "neighbours": {"Sn1": "6 Sb at 3.12 Å [octahedron]", "Sn2": "6 Sb (3 at 2.97 and 3 at 3.28 Å) [octahedron, uneven bonds, angles 84 to 96°]", "Bi": "3 Bi at 3.05 Å and 3 Sb at 3.43 Å", "Sb1": "3 Sb at 2.95 Å and 3 Sn at 3.28 Å", "Sb2": "6 Sn (3 at 2.97 and 3 at 3.12 Å) [octahedron, angles 87 to 96°]", "Sb3": "3 Sb at 2.95 Å and 3 Bi at 3.43 Å"}, "lowest_mixture_of_other_formulas": null, "energy_above_that_mixture_meV_per_atom": null}, "structure": {"cell": {"a": 4.402, "c": 60.374}, "sites": [["Sn", "3a", 0, 0, 0], ["Sn", "6c", 0, 0, 0.2779], ["Bi", "6c", 0, 0, 0.1807], ["Sb", "6c", 0, 0, 0.0896], ["Sb", "6c", 0, 0, 0.3632], ["Sb", "6c", 0, 0, 0.4479]], "relaxed_in": "r²SCAN+rVV10", "before_relaxation": {"source": "a calculated one, made by putting other elements into a structure from the Materials Project or the Crystallography Open Database and relaxing it with the learned potential PET-OMat", "space_group": "R-3m", "cell": {"a": 4.452, "c": 62.105}, "sites": [["Sn", "3a", 0, 0, 0], ["Sn", "6c", 0, 0, 0.2782], ["Bi", "6c", 0, 0, 0.1801], ["Sb", "6c", 0, 0, 0.0909], ["Sb", "6c", 0, 0, 0.3633], ["Sb", "6c", 0, 0, 0.4479]]}}, "notes_on_the_results": {"notes": ["The values with spin–orbit coupling rest on a further run, with no atom moved. All the others leave it out. The coupling's change in the states at the Fermi level is only rough, above all near a band's edge, since its tetrahedra aren't corrected for the bands' curvature.", "The strongest bonds, judged by their lengths, form layers, and the shortest contact between those is Bi–Sb at 3.43 Å.", "The formation energy is relative to grey Sn, rhombohedral Bi and rhombohedral Sb.", "No moments survive from a start with parallel spins.", "It has no gap, as the valence and conduction bands overlap, by at least 0.60 eV.", "With spin–orbit coupling it has no gap, as the valence and conduction bands overlap by at least 0.39 eV. Without it there is none, as they overlap by at least 0.60 eV. The two overlaps come from different k-points, so a change in them needn't all be the coupling's."]}, "run_times": {"relaxation_and_ground_state": ["r²SCAN+rVV10 single point, 3 runs (11 atoms): from 9 s (121 k-points, light settings) to 20 s (121 k-points, spin-polarised, light settings) on 4 vCPUs (Intel Xeon 6975P-C), summing to 44 s.", "r²SCAN+rVV10 relaxation, 2 runs (11 atoms): 27 s (242 k-points, 6 steps) and 54 s (169 k-points, 7 steps) on 4 vCPUs (Intel Xeon).", "r²SCAN+rVV10 single point with band energies, 4 runs (11 atoms, 169 k-points): from 9 s (bands at 11 k-points) to 64 s (bands at 266 k-points) on 4 vCPUs, summing to 2.0 min.", "r²SCAN+rVV10 single point with density of states (11 atoms, 64 k-points, 512-point k-mesh for the density of states): 30 s on 4 vCPUs (Intel Xeon Platinum 8488C).", "r²SCAN+rVV10+SOC single point with density of states (11 atoms, 64 k-points, 512-point k-mesh for the density of states): 4 s on one H100 GPU.", "r²SCAN+rVV10+SOC single point with band energies (11 atoms, 64 k-points, bands at 10 k-points): 43 s on 4 vCPUs (Intel Xeon 6975P-C).", "Together these used 21 vCPU-minutes and 4 s of an H100."]}}